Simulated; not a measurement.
{"material": "amorphous Zr₀.₈Si₀.₂O₁.₇₁N₀.₁₉ on GaN", "family": "amorphous insulators on GaN and silicon carbide", "design": {"channel": "GaN", "host": "Zr", "guest": "Si", "share": 0.2, "nitrogen": 0.1}, "what": "one cell of amorphous Zr₀.₈Si₀.₂O₁.₇₁N₀.₁₉", "formula": "Zr28N6O61Si7", "method": "Quenched from the melt with the learned potential PET-MAD, which also gave the vibrations, and relaxed with its cell in r²SCAN (our DFT code). The gap with vibrations is from one snapshot, so its difference from the gap at rest is noisy. A gap is at Γ. It passes over one filled level for every 20 anions, and up to as many empty ones that are spread over fewer than ten atoms. The optical permittivity is from r²SCAN in VASP.", "check_against_measurements": {"summary": "Barriers for holes were compared with 18 photoemission values from three groups, mostly of simple oxides on GaN. A change of insulator within one group's values was 0.63 eV off, against 1.03 eV for predicting no change, but among the metal oxides alone it was hardly better than predicting no change. Barriers for electrons failed the same check (1.6 eV off, no better than no change), and oxynitrides, the interface's own dipole and the other properties are unchecked.", "properties": {"barrier for holes": {"bar": "missed, with an error in a change of 0.63 eV, where 0.5 was allowed and predicting no change gives 1.03", "least_change_taken_as_resolved": "0.65 eV"}}, "failed": {"barrier for electrons": "an error in a change of 1.63 eV, against a bar of 0.50 and 1.60 for predicting no change"}}, "caveats": ["The hybrid's gaps of these glasses can miss those of real films by about 2 eV either way. Silica's is 9.9 eV against a measured 8.9 (Afanas'ev and Stesmans, 2000), and MgO's barriers on GaN are 2.3 eV for holes and 0.1 for electrons, against a measured 1.2 and 2.8 (Supardan and colleagues, 2019)."], "caution": "Some of these results are doubtful; see the notes after them.", "quench_ps": 13.8, "partly_crystallised": false, "density_g_cm3": 4.728, "optical_permittivity_zz": 4.339, "gap_ev": {"r2scan": 3.776, "hse06": 4.714, "dielectric_dependent_pbe0": 5.308, "dielectric_dependent_pbe0_with_vibrations": 5.02}, "cations": {"Si": {"anions_around": 4.0, "median_bond_angstrom": 1.639}, "Zr": {"anions_around": 6.357, "median_bond_angstrom": 2.129}}, "largest_force_left_ev_angstrom": 0.028, "structure_from_learned_potential": {"lattice_angstrom": [[11.009, 0.0, 0.0], [0.0, 11.009, 0.0], [0.0, 0.0, 11.009]], "sites_fractional": [["O", 0.7761, 0.814, 0.2143], ["Zr", 0.2285, 0.232, 0.2063], ["Zr", 0.6708, 0.5243, 0.6735], ["Zr", 0.5288, 0.6113, 0.3515], ["O", 0.3609, 0.246, 0.3683], ["O", 0.0487, 0.1989, 0.2062], ["O", 0.1744, 0.0382, 0.8767], ["Zr", 0.3126, 0.1937, 0.9095], ["Si", 0.22, 0.0068, 0.737], ["Zr", 0.2238, 0.926, 0.0205], ["O", 0.6918, 0.5446, 0.2408], ["O", 0.8234, 0.2993, 0.2516], ["Zr", 0.0193, 0.1947, 0.5957], ["Zr", 0.6461, 0.368, 0.2083], ["O", 0.955, 0.4987, 0.2077], ["O", 0.9641, 0.7114, 0.1611], ["O", 0.7019, 0.3476, 0.6062], ["O", 0.1109, 0.7993, 0.9421], ["Zr", 0.2761, 0.753, 0.5364], ["O", 0.361, 0.3973, 0.5788], ["Zr", 0.0286, 0.0237, 0.3145], ["Si", 0.776, 0.2443, 0.6872], ["O", 0.046, 0.3957, 0.5238], ["O", 0.149, 0.6022, 0.5203], ["N", 0.3812, 0.8731, 0.9361], ["O", 0.8718, 0.5014, 0.4289], ["O", 0.5187, 0.4614, 0.7509], ["Zr", 0.8815, 0.1916, 0.1038], ["O", 0.3561, 0.0373, 0.511], ["Zr", 0.2542, 0.703, 0.2545], ["N", 0.8595, 0.0418, 0.2383], ["O", 0.3285, 0.5894, 0.383], ["Zr", 0.9743, 0.3652, 0.3415], ["N", 0.6579, 0.9667, 0.3836], ["O", 0.2647, 0.8671, 0.6949], ["O", 0.4502, 0.7623, 0.472], ["O", 0.8624, 0.7828, 0.9242], ["Zr", 0.7198, 0.7851, 0.8033], ["O", 0.6871, 0.6991, 0.4215], ["O", 0.3389, 0.6379, 0.6669], ["N", 0.9205, 0.2936, 0.7231], ["O", 0.8092, 0.1384, 0.5861], ["Zr", 0.7681, 0.1187, 0.3951], ["O", 0.6106, 0.9531, 0.1128], ["O", 0.1721, 0.5894, 0.1344], ["O", 0.8409, 0.04, 0.9971], ["Si", 0.2834, 0.1444, 0.4452], ["O", 0.9546, 0.9543, 0.4727], ["O", 0.5497, 0.7876, 0.2518], ["Si", 0.6531, 0.8944, 0.2487], ["O", 0.7011, 0.2443, 0.0574], ["N", 0.3469, 0.6013, 0.9004], ["Zr", 0.0186, 0.3873, 0.8499], ["O", 0.1031, 0.047, 0.6564], ["O", 0.5004, 0.425, 0.3072], ["O", 0.9244, 0.723, 0.4598], ["O", 0.7276, 0.4524, 0.8388], ["O", 0.5181, 0.9433, 0.6472], ["O", 0.3159, 0.845, 0.164], ["Zr", 0.5239, 0.3334, 0.4835], ["O", 0.0646, 0.5476, 0.7455], ["O", 0.2756, 0.1057, 0.0762], ["O", 0.207, 0.0804, 0.3364], ["O", 0.3985, 0.3611, 0.8937], ["O", 0.6964, 0.2035, 0.8073], ["Zr", 0.4203, 0.7478, 0.8022], ["Zr", 0.8998, 0.8884, 0.0921], ["Zr", 0.4822, 0.7938, 0.0709], ["Zr", 0.368, 0.4935, 0.0455], ["O", 0.9609, 0.1876, 0.4188], ["O", 0.2631, 0.3451, 0.0736], ["Si", 0.9185, 0.8389, 0.556], ["Zr", 0.2268, 0.4376, 0.4674], ["O", 0.1942, 0.2292, 0.5256], ["Zr", 0.8315, 0.6446, 0.3081], ["O", 0.1578, 0.3848, 0.3067], ["Zr", 0.5925, 0.3496, 0.8943], ["O", 0.01, 0.7848, 0.6619], ["O", 0.5469, 0.4296, 0.0587], ["Si", 0.0254, 0.5852, 0.1113], ["O", 0.1893, 0.3331, 0.8107], ["O", 0.4198, 0.6302, 0.1642], ["Zr", 0.0097, 0.7034, 0.8378], ["N", 0.3427, 0.1021, 0.7419], ["O", 0.9788, 0.2925, 0.9933], ["O", 0.8328, 0.6257, 0.7013], ["O", 0.5804, 0.7291, 0.924], ["O", 0.6339, 0.2417, 0.359], ["O", 0.5722, 0.5117, 0.5076], ["Zr", 0.6517, 0.0736, 0.9574], ["O", 0.6673, 0.9471, 0.8373], ["O", 0.5916, 0.7081, 0.6886], ["O", 0.4963, 0.1662, 0.9441], ["Zr", 0.3306, 0.4707, 0.7569], ["Zr", 0.9756, 0.5735, 0.5759], ["Si", 0.4434, 0.0689, 0.6312], ["O", 0.0661, 0.937, 0.1511], ["O", 0.7836, 0.8563, 0.6185], ["O", 0.186, 0.8066, 0.3853], ["O", 0.5233, 0.1843, 0.5909], ["O", 0.9991, 0.5556, 0.9693], ["Zr", 0.6114, 0.8432, 0.523]]}, "structure_after_r2scan": {"lattice_angstrom": [[11.137, 0.377, 0.147], [0.377, 10.966, -0.032], [0.147, -0.032, 10.974]], "sites_fractional": [["O", 0.7678, 0.8103, 0.2104], ["Zr", 0.2231, 0.2288, 0.1953], ["Zr", 0.6701, 0.5295, 0.6833], ["Zr", 0.5248, 0.613, 0.3581], ["O", 0.3518, 0.2416, 0.3335], ["O", 0.0474, 0.1921, 0.2046], ["O", 0.1717, 0.0429, 0.8655], ["Zr", 0.3178, 0.1936, 0.9044], ["Si", 0.2258, 0.0109, 0.727], ["Zr", 0.2129, 0.9303, 0.0105], ["O", 0.6841, 0.5419, 0.2431], ["O", 0.8261, 0.3114, 0.2394], ["Zr", 0.0295, 0.2042, 0.5904], ["Zr", 0.6431, 0.3639, 0.2191], ["O", 0.9553, 0.4982, 0.204], ["O", 0.9697, 0.7122, 0.1693], ["O", 0.7205, 0.354, 0.6136], ["O", 0.1067, 0.8021, 0.937], ["Zr", 0.2681, 0.7422, 0.5331], ["O", 0.363, 0.3976, 0.5632], ["Zr", 0.0428, 0.0099, 0.3236], ["Si", 0.7917, 0.2478, 0.6977], ["O", 0.0472, 0.393, 0.519], ["O", 0.1446, 0.5964, 0.5171], ["N", 0.3726, 0.8701, 0.9334], ["O", 0.8684, 0.4985, 0.4278], ["O", 0.5211, 0.4219, 0.7251], ["Zr", 0.8854, 0.1901, 0.1039], ["O", 0.3852, 0.0523, 0.497], ["Zr", 0.2424, 0.7174, 0.2488], ["N", 0.8688, 0.0356, 0.2459], ["O", 0.322, 0.607, 0.38], ["Zr", 0.9711, 0.3592, 0.336], ["N", 0.6535, 0.965, 0.3849], ["O", 0.2719, 0.867, 0.6894], ["O", 0.4437, 0.7636, 0.4802], ["O", 0.8579, 0.7786, 0.9241], ["Zr", 0.7151, 0.7871, 0.8085], ["O", 0.6824, 0.6992, 0.4187], ["O", 0.3312, 0.633, 0.6669], ["N", 0.9308, 0.2992, 0.7294], ["O", 0.8278, 0.1383, 0.5991], ["Zr", 0.7758, 0.0966, 0.4123], ["O", 0.6023, 0.9568, 0.1165], ["O", 0.1761, 0.5873, 0.1356], ["O", 0.8468, 0.0356, 0.0029], ["Si", 0.2944, 0.1453, 0.428], ["O", 0.9362, 0.9513, 0.4712], ["O", 0.5414, 0.7904, 0.2541], ["Si", 0.6422, 0.8924, 0.2497], ["O", 0.6977, 0.2384, 0.0649], ["N", 0.3586, 0.5963, 0.8949], ["Zr", 0.0293, 0.388, 0.8538], ["O", 0.1166, 0.0484, 0.6364], ["O", 0.5036, 0.4252, 0.3331], ["O", 0.9176, 0.7177, 0.4565], ["O", 0.6941, 0.4791, 0.8582], ["O", 0.5227, 0.9472, 0.6547], ["O", 0.3076, 0.854, 0.1616], ["Zr", 0.546, 0.3448, 0.5119], ["O", 0.0577, 0.5452, 0.7432], ["O", 0.2725, 0.1029, 0.0631], ["O", 0.2111, 0.074, 0.3356], ["O", 0.4, 0.3614, 0.897], ["O", 0.7103, 0.2147, 0.818], ["Zr", 0.4149, 0.7466, 0.798], ["Zr", 0.9009, 0.8889, 0.1062], ["Zr", 0.4752, 0.7947, 0.0731], ["Zr", 0.3569, 0.4946, 0.0468], ["O", 0.9664, 0.184, 0.4195], ["O", 0.2531, 0.3449, 0.0644], ["Si", 0.9061, 0.8342, 0.5533], ["Zr", 0.2254, 0.4305, 0.455], ["O", 0.2063, 0.2343, 0.5151], ["Zr", 0.8238, 0.639, 0.3061], ["O", 0.1496, 0.385, 0.2984], ["Zr", 0.5885, 0.3493, 0.9015], ["O", 0.9981, 0.7828, 0.6594], ["O", 0.5311, 0.4183, 0.074], ["Si", 0.0308, 0.5832, 0.1148], ["O", 0.1996, 0.3351, 0.8057], ["O", 0.4117, 0.6357, 0.1603], ["Zr", 0.0085, 0.7062, 0.8379], ["N", 0.3407, 0.1058, 0.7332], ["O", 0.9767, 0.2914, 0.9924], ["O", 0.8268, 0.6191, 0.6984], ["O", 0.5807, 0.7385, 0.9273], ["O", 0.6563, 0.2441, 0.3793], ["O", 0.577, 0.5268, 0.5187], ["Zr", 0.6558, 0.0732, 0.9696], ["O", 0.6784, 0.9559, 0.8392], ["O", 0.5859, 0.7092, 0.6951], ["O", 0.4986, 0.1608, 0.9386], ["Zr", 0.3406, 0.4632, 0.7494], ["Zr", 0.9714, 0.5683, 0.5739], ["Si", 0.452, 0.0776, 0.6287], ["O", 0.0715, 0.926, 0.1563], ["O", 0.7706, 0.8523, 0.6151], ["O", 0.1708, 0.8221, 0.3882], ["O", 0.5383, 0.1862, 0.6045], ["O", 0.0107, 0.557, 0.9715], ["Zr", 0.6021, 0.842, 0.5224]]}, "notes_on_the_results": {"known_limit": "Against 12 measured cases on GaN and SiC, ten of this method's conduction edges were within about 0.8 eV, as often high as low. MgO's was about 3 eV too low, and that of an oxide of Al and Ti 1.5 eV too high. So a change in the barrier for electrons between insulators was no better than predicting none. "}, "run_times": ["r²SCAN and HSE06 on the channel's crystal in our DFT code (4 atoms): 11 s on 16 vCPUs (Intel Xeon).", "melt, quench and vibrations of the glass with PET-MAD, 6 runs (102 atoms): 1,343 to 1,429 s each on 4 vCPUs (AMD EPYC).", "r²SCAN relaxation of the glass in our DFT code, 6 runs (102 atoms): 193 to 798 s each on 16 vCPUs (AMD EPYC, Intel Xeon).", "levels of the glass in our DFT code, once with HSE06 and twice with dielectric-dependent PBE0, 6 runs (102 atoms): 221 to 523 s each on 16 vCPUs (AMD EPYC, Intel Xeon).", "melt and quench of the insulator on the channel with PET-MAD, 10 runs (287 atoms): 958 to 1,944 s each on 16 vCPUs (AMD EPYC).", "r²SCAN relaxation of the stack in our DFT code, 10 runs (377 atoms): 375 to 683 s each on 16 vCPUs (AMD EPYC)."]}